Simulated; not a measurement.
{"step": "H2O* → OH* + H*", "face": "C49-TiSi₂(021)", "about": "Part of a network of reactions for the thermal atomic layer deposition of TiSi2 on itself. The slab was cut from the crystal at rev-vdW-DF2's lattice (a = 3.537, b = 13.585, c = 3.572 Å), and is 8.6 Å thick, with its lowest 56% of atoms held and Si outermost. In rev-vdW-DF2 it had the lowest surface energy, by only 0.1%, of 34 endings of 9 low-index faces that aren't polar, each in its smallest cell, at chemical potentials midway between those of the film's equilibria with its two neighbouring solids. In rev-vdW-DF2's tests of this slab with Cl, CO and an adatom, a finer k-mesh than the energies' moved an energy of adsorption by up to 0.010 eV (0.7%), a wider cell (where the site was the same) by 0.01 eV (0.8%), and more held layers by 0.04 eV (3.3%), where the percentages are of those energies' mean size. By rev-vdW-DF2's static energies this ending would take up more Si even at the film's Si-poor limit, so a lone fragment here binds to a face that would probably be partly covered. The solid TiSi2 of a cycle's reactions is the usual form, against which this one's static energy is -0.015 eV an atom in rev-vdW-DF2. The film is taken to be this form of the crystal, though it may grow in another, or be amorphous.", "method": "Plane-wave PAW DFT in our DFT code. rev-vdW-DF2 made the structures and vibrations, from starts that learned potentials proposed, and r²SCAN+rVV10, optB88-vdW and RPBE are single points on those structures. optB88-vdW is close kin to rev-vdW-DF2, so their agreement shows little, and RPBE has no dispersion, so it binds large fragments too weakly. A star marks what is adsorbed. Each fragment is alone in its cell on a clean face, where a film that grows is crowded and rough. Energies are electronic, with no zero-point energy unless they say so. The slab is Ti30Si60, with its lowest 50 atoms held, in a cell of 1.36 nm² by 25 Å, with a dipole correction. Its k-mesh is 2×2 shifted for structures and 3×3 for energies, which are extrapolated from a Gaussian smearing of 0.2 eV. Each energy had a search for lower electronic states. rev-vdW-DF2's also tested for a magnet, and the other methods have spin only where it found one. Wavenumbers are with the slab held still, so by the reduced mass the stretch of a bond to one of its atoms is too low, by up to about half where that atom is much the lighter. Reactants and products are each at their lowest found, and apart, from runs that aren't among those timed here. Free molecules and solids were relaxed in rev-vdW-DF2 too, in cells and meshes of their own, and each method has one cutoff for them and the slab. Atoms count as bonded within 1.22 times the sum of their covalent radii plus 0.1 Å, and hollows of different stacking aren't told apart.", "search": "The learned potential PET-MAD began 18 scans and 40 guesses with the bonds half made, and refined the lowest, which it also tried at 24 other places. Another learned potential climbed from 32 copies of the lowest tops. DFT tried 4 of the lowest paths, and a lower one may exist. Moves between sites and conformers are taken to be faster than the step. One calculator jumped between all these structures, which is the likely cause of any warning on its trajectory's energy.", "known_errors": ["Against 15 barriers of small molecules on Ru, Rh, Ir and NiAl, derived from measurements (three are those of functionals that match molecular beams, one of them RPBE), the mean absolute error was 0.41 eV (46% of the mean size) in rev-vdW-DF2, 0.50 (55%) in r²SCAN+rVV10, 0.35 (39%) in optB88-vdW and 0.16 (18%) in RPBE. On average rev-vdW-DF2 put the 7 from the gas 0.56 eV (77%) too low, the 5 splittings on the surface 0.29 eV (31%) too low and the 3 recombinations 0.28 eV (22%) too high. In rev-vdW-DF2, 29 differences between them of over 0.2 eV (0.87 on average) were 58% off, and 86% had the right sign. So rev-vdW-DF2 missed our pass mark (0.2 eV and 25%, with differences under 50% off and 85% right in sign). RPBE met it. Trends between faces are barely tested. No measured case had a halogen, a precursor or a large ligand, or was on Mo or a silicide.", "A random 162 steps were searched again on PET-MAD alone, about three times as hard and from another seed. In rev-vdW-DF2 its top was over 0.1 eV lower (about 14% of a typical barrier) in 24, and that much higher in 11. Only 10 of the lower ones were converged saddles that lead to the products, and those were at most 0.5 eV lower.", "As a test of the program alone, VASP made r²SCAN+rVV10 single points on the same structures for 1099 steps of smaller fragments without spin. Its barriers differed from our DFT code's by a mean 0.004 eV (0.6% of their mean size), and by at most 0.03."], "outcome": "The top is a saddle that was converged on DFT's forces, with a negative curvature along its mode. DFT relaxations from its two sides gave the structures before and after it. Those could stop at 0.05 eV/Å, so either may be a shelf and no true minimum.", "top_above_the_reactants_eV": {"rev-vdW-DF2": 0.19, "r²SCAN+rVV10": 0.15, "optB88-vdW": 0.14, "RPBE": 0.4, "range": "0.26 eV, 118% of their mean size (0.05 eV without RPBE)"}, "top_above_the_free_molecule_eV": {"rev-vdW-DF2": -0.21, "r²SCAN+rVV10": -0.31, "optB88-vdW": -0.26, "RPBE": 0.4, "range": "0.71 eV, 241% of their mean size (0.10 eV without RPBE)", "signs": "differ, but only by RPBE's"}, "reaction_energy_eV": {"rev-vdW-DF2": -1.35, "r²SCAN+rVV10": -1.53, "optB88-vdW": -1.37, "RPBE": -1.18, "range": "0.35 eV, 26% of their mean size (0.18 eV without RPBE)", "signs": "agree"}, "rates": {"about": "By transition-state theory, at kT/h over the highest in free energy of the top and the two sides, with no tunnelling, diffusion or count of equivalent paths. Where two fragments meet, a constant is per site, and is to be multiplied by both coverages. The adsorbate's atoms vibrate harmonically on a rigid slab, with imaginary modes and those under 50 cm⁻¹ raised to that, which understates the entropy of what is loosely bound.", "°C": [200, 300, 400], "forward": {"rev-vdW-DF2_zero_point_change_to_the_top_eV": -0.15, "rev-vdW-DF2_prefactor_over_the_top_at_300_°C_per_s": "4.6e+11", "log10_rate_constant_per_s": {"rev-vdW-DF2": [11.3, 11.3, 11.4], "r²SCAN+rVV10": [11.7, 11.7, 11.7], "optB88-vdW": [11.8, 11.8, 11.8], "RPBE": [9.0, 9.5, 9.8], "range": [2.8, 2.3, 2.0], "range_without_RPBE": [0.5, 0.5, 0.4]}}, "backward": {"rev-vdW-DF2_zero_point_change_to_the_top_eV": -0.05, "rev-vdW-DF2_prefactor_over_the_top_at_300_°C_per_s": "7.2e+12", "log10_rate_constant_per_s": {"rev-vdW-DF2": [-3.0, -0.2, 1.8], "r²SCAN+rVV10": [-4.5, -1.5, 0.7], "optB88-vdW": [-2.7, 0.1, 2.0], "RPBE": [-3.5, -0.6, 1.4], "range": [1.8, 1.6, 1.3], "range_without_RPBE": [1.8, 1.6, 1.3]}}, "from_the_gas": {"about": "Of an ideal gas that is trapped at every collision, and then either leaves or takes this step, on 15 sites a nm².", "collisions_per_site_and_s_at_10_Pa": [19000.0, 17000.0, 16000.0], "log10_chance_per_collision": {"rev-vdW-DF2": [-0.5, -0.9, -1.2], "r²SCAN+rVV10": [-0.1, -0.3, -0.5], "optB88-vdW": [-0.2, -0.5, -0.8], "RPBE": [-6.9, -6.2, -5.7], "range": [6.8, 5.9, 5.2], "range_without_RPBE": [0.4, 0.6, 0.7]}}}, "in_rev-vdW-DF2": {"apart": {"H2O*": "O to 1 Ti", "H*": "H to 1 Si", "OH*": "O to 1 Si and 1 Ti"}, "along_the_path": {"before": {"eV_against_the_top_on_the_structures_mesh": -0.18, "parting_O1–H2_Å": 1.02, "bonded": "O to 2 Ti"}, "top": {"eV_against_the_top_on_the_structures_mesh": 0.0, "parting_O1–H2_Å": 1.28, "bonded": "O to 2 Ti; H to 1 Si"}, "after": {"eV_against_the_top_on_the_structures_mesh": -1.25, "parting_O1–H2_Å": 2.47, "bonded": "O to 1 Si and 2 Ti; H to 1 Si"}}, "at_the_top": {"bonds_to_the_slab_Å": {"O1–Ti(s)": [2.24, 2.24], "H2–Si(s)": [1.72]}, "own_bonds_Å": {"O1–H3": 0.98}, "bader_charge_e": -0.44, "bader_charges_e": {"O1": -1.16, "H2": 0.15, "H3": 0.57}, "work_function_eV": {"clean": 4.95, "with_it": 4.72}, "d_band_centre_of_the_bonded_atoms_when_clean_eV": 1.01, "largest_move_of_a_slab_atom_Å": 1.26, "wavenumbers_cm-1": "1176i 214 322 353 610 694 783 1334 3560", "structure_Å": "O1 0.00 0.00 0.50; H2 0.78 0.89 1.00; H3 -0.44 -0.51 1.21; Ti(s) -1.37 0.98 -0.97; Ti(s) 1.16 -1.22 -0.97; Si(s) 1.82 2.09 0.34"}}, "notes": ["No barrier was sought between the gas and its adsorbed state."], "notes_on_the_results": {"doubts": ["The top moves an atom of the slab by 1.26 Å, so it doesn't simply lie on the face as that was cut."]}, "run_times": ["a search for a fragment's poses with the learned potential PET-MAD (93 atoms): 160 s on 16 vCPUs (AMD EPYC).", "a search for a step's saddles with the learned potential PET-MAD (93 atoms): 1,451 s on 16 vCPUs (Intel Xeon).", "rev-vdW-DF2 search for a saddle and its ends in our DFT code, with the learned potential PET-MAD choosing the steps, 2 runs (93 atoms): 409 to 705 s each on 16 vCPUs (AMD EPYC).", "rev-vdW-DF2 relaxation of a slab in our DFT code (90 atoms): 52 s on 16 vCPUs (Intel Xeon).", "rev-vdW-DF2 single point on a slab in our DFT code, with a search for lower electronic states, 3 runs (90 to 93 atoms): 31 to 651 s each on 16 vCPUs (AMD EPYC, Intel Xeon).", "r²SCAN+rVV10 single point on a slab in our DFT code, with a search for lower electronic states, 2 runs (90 to 93 atoms): 119 to 307 s each on 16 vCPUs (AMD EPYC, Intel Xeon).", "optB88-vdW single point on a slab in our DFT code, with a search for lower electronic states, 2 runs (90 to 93 atoms): 33 to 101 s each on 16 vCPUs (AMD EPYC).", "RPBE single point on a slab in our DFT code, with a search for lower electronic states, 2 runs (90 to 93 atoms): 44 to 55 s each on 16 vCPUs (AMD EPYC).", "searches for saddles and their ends with a learned potential, and not DFT (93 atoms): 16 s on one shared H100.", "rev-vdW-DF2 force constants of an adsorbate by finite differences in our DFT code (93 atoms): 276 s on 16 vCPUs (AMD EPYC)."]}